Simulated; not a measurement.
{"formula": "Y6AuP2Se3", "space_group": "C2/m", "property": "optical response and colour of a metal", "method": {"name": "r²SCAN", "program": "dft", "known_error": "In our tests on 21 metals, its reflectance near 633 nm missed the measured one by 4 percentage points in the median, but by 19 to 28 in copper, TiN and AuAl₂, and in an earlier test by 38 in VN."}, "notes": ["The spectrum is that of independent particles, without local fields or spin–orbit coupling. The free electrons' damping isn't calculated, but taken as 0.1 eV. The transitions between bands are smeared by 0.1 eV, and their lifetimes, which would smooth peaks and dips, are left out.", "A reflectance is a flat surface's at normal incidence, and the colour is that of its mirror reflection in daylight. They and ε are means over polarisations. The film is free-standing and has that mean ε, and the sunlight is AM1.5G. The sphere is far smaller than the wavelength, and a value for a range is a mean over photon energy. The dip is the lowest clear local minimum from 390 to 750 nm, and its place is only rough.", "The lowest plasmon is taken as the first energy at which ε₁ rises through zero with an ε₂ under 2, or under 5 if that zero is sharp. The strongest peak of energy loss can lie far higher. Over 8 eV ε₁ often grazes zero, so the plasmon can be many eV wide, and another zero could have counted. Its energy hasn't been tested against measurement."], "structure": {"cell": {"a": 17.854, "b": 4.028, "c": 8.251, "beta": 103.69}, "sites": [["Y", "4i", 0.1668, 0, 0.0969], ["Y", "4i", 0.1721, 0, 0.5724], ["Y", "4i", 0.4954, 0, 0.7499], ["Au", "2a", 0, 0, 0], ["P", "4i", 0.3326, 0, 0.6642], ["Se", "2c", 0, 0, 0.5], ["Se", "4i", 0.3322, 0, 0.1687]], "relaxed_in": "r²SCAN", "starting_structure": "a calculated one from the Alexandria database"}, "values": {"unscreened_plasma_energy_of_free_electrons_eV": 2.41, "least_unscreened_plasma_energy_over_polarisations_eV": 1.74, "polarisation_of_plasmon_and_onset": "in the direction in which the crystal conducts best", "lowest_plasmon_eV": 16.09, "interband_onset_eV": null, "reflectance_percent": {"450 nm": 24, "550 nm": 21, "633 nm": 28, "650 nm": 31}, "permittivity_at_633_nm": {"ε1": 0.55, "ε2": 5.0}, "dip_in_reflectance": {"wavelength_nm": 530, "reflectance_percent": 21}, "interband_ε2": {"0.5 eV": 44, "0.75 eV": 33, "1 eV": 22, "1.25 eV": 14, "1.5 eV": 8.1, "2 eV": 4.9, "3 eV": 5.3, "5 eV": 7.7}, "colour_CIELAB": {"L*": 55, "a*": 8, "b*": -1, "C*": 8}, "sunlight_absorbed_by_an_opaque_piece_percent": 57, "daylight_through_a_10_nm_film_percent": 64, "width_of_hyperbolic_range_eV": 0.0, "absorption_of_a_small_sphere_in_water_um2_per_um3": {"400 to 700 nm": 19, "700 to 1350 nm": 14}, "mean_interband_ε2_from_800_to_2500_nm": 23}, "ground_state": {"method": "r²SCAN", "program": "dft", "energy_above_hull_meV_per_atom": 41, "magnetic_order": "none"}, "notes_on_the_results": {"notes": ["The free electrons' plasma energy is 2.41 eV (2.8 at 6° from c, 2.6 along b and 1.7 nearly perpendicular to the bc plane). The plasmon is given for light polarised in the direction in which the crystal conducts best. That polarisation's ε₁ first rises through zero at 1.81 eV, but with an ε₂ of 5.7 that is too damped to count as a plasmon. The lowest zero that is sharp, or has little loss, is the plasmon at 16.09 eV.", "Up to 8 eV, the mean ε₂ of the transitions between bands has a local peak of 8.6 at 5.5 eV. For light polarised in the direction in which the crystal conducts best, the ε₂ of the transitions between bands is already over 1 at 0.3 eV, the lowest energy that is looked at, so no onset is given. A clear window, in which it stays under 1 just above the plasmon, is looked for only where the plasmon lies under 5 eV.", "At 633 nm, by axis, ε is −0.26 + 6.5i at 34° from a, 0.77 + 3.6i along b and 1.1 + 5.0i at 20° from c. Depending on the polarisation, the reflectance runs from 22 to 36%, a contrast of 14 points.", "Between 0.5 and 5 eV, a small sphere of it in water absorbs with its most prominent peak at 1.78 eV, where its cross-section for each volume is 29 μm² per μm³ and ε is −1.7 + 4.2i for the polarisation that absorbs most. By 5 eV that cross-section has risen further, to 38. The sphere's plasmon needs ε₁ near −3.5 and a small ε₂.", "From 6.26 eV to 7.21 eV, ε₁ is negative for one polarisation and positive for another, and that is the widest of several such stretches. But to count as hyperbolic it has to be larger in size than ε₂ in both, and no such range is 0.05 eV wide. Within that stretch it comes nearest at 6.83 eV, where ε is −0.83 + 6.8i at 45° from a and 0.86 + 7.0i at 31° from c."]}, "run_times": {"this_property": ["r²SCAN single point with independent-particle optics (12 atoms, 240 k-points, 120-point k-mesh for the optics, 183 bands, k·p interpolation between the k-points): 49 s on 16 vCPUs (AMD EPYC)."]}}